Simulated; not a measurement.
{"formula": "Sr2Ir3PtGe4", "space_group": "P-4m2", "property": "Mössbauer parameters", "of": {"nucleus": "193Ir"}, "method": {"name": "r²SCAN", "program": "dft", "known_error": "These runs use's own PAW data, which differ from the ground state's."}, "notes": ["Spin–orbit coupling is left out, which can move the gradients at and beside Ir and Pt. In our tests it moved some heavy elements' by next to nothing, and Bi's in Bi₂Se₃ by over half."], "caution": "Some of these results are doubtful; see the notes after them.", "values": {"sites": {"Ir1": {"isomer_shift_mm_per_s": -0.62, "quadrupole_splitting_mm_per_s": -0.16, "Vzz_1e21_V_per_m2": -1.04, "asymmetry": 0, "Vzz_axis": "along c"}, "Ir2": {"isomer_shift_mm_per_s": 0.84, "quadrupole_splitting_mm_per_s": -1.68, "Vzz_1e21_V_per_m2": -10.9, "asymmetry": 0.08, "Vzz_axis": "along c (towards a neighbouring Ge)"}}, "mean_isomer_shift_mm_per_s": 0.35}, "structure": {"cell": {"a": 4.269, "c": 10.386}, "sites": [["Sr", "2g", 0, 0.5, 0.2542], ["Ir", "1a", 0, 0, 0], ["Ir", "2g", 0, 0.5, 0.6249], ["Pt", "1b", 0.5, 0.5, 0], ["Ge", "1c", 0.5, 0.5, 0.5], ["Ge", "1d", 0, 0, 0.5], ["Ge", "2g", 0, 0.5, 0.8669]], "relaxed_in": "r²SCAN", "starting_structure": "a calculated one from the Alexandria database"}, "ground_state": {"method": "r²SCAN", "program": "dft", "energy_above_hull_meV_per_atom": 78, "magnetic_order": "none"}, "notes_on_the_results": {"notes": ["The parameters are for atoms at rest. Velocities are for the γ ray of 73 keV. The splitting has the sign of eQVzz, for the ground level's tabulated quadrupole moment Q of +751 mb (Stone, IAEA, INDC(NDS)-0833, 2021). A site's number counts its element's sites in the structure's order.", "At Ir1, a coarser mesh of k-points changes the quadrupole splitting by 0.01 mm/s.", "By Löwdin's projections in the DFT code, Ir1's d orbitals hold 8.09 electrons, and dxy + dx²−y² − (dxz + dyz)/2 − dz² is −0.19, with z along the axis of Vzz; Ir2's d orbitals hold 8.15 electrons, and dxy + dx²−y² − (dxz + dyz)/2 − dz² is −0.01, with z along the axis of Vzz. These counts move charge from anions to cations, so they compare only between sites with like neighbours, and to about 0.03 electron. A positive imbalance makes Vzz more positive, but uneven p orbitals, which aren't counted, often outweigh it.", "The isomer shift is against Ir metal, from the density at the nucleus by a straight line that is fitted to the measured shifts of 7 sites. So few sites make the known error itself unsure, and five of them are complex ions, which we calculated in salts of our own choice."]}, "run_times": {"this_property": ["r²SCAN single point with electric field gradients (10 atoms, 2,250 k-points): 2.9 min on 4 vCPUs (Intel Xeon).", "r²SCAN single point with electric field gradients on a coarser k-mesh as a check (10 atoms, 968 k-points): 44 s on 4 vCPUs (Intel Xeon).", "r²SCAN single point (10 atoms, 486 k-points): 68 s on 4 vCPUs (Intel Xeon).", "Together these used 19 vCPU-minutes."]}}